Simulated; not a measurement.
{"formula": "Cs3Ag2PuCl9", "space_group": "P-3m1", "property": "magnetic ordering temperature, exchange couplings and magnons", "method": {"name": "r²SCAN linear response, with a classical Monte Carlo", "program": "The DFT code and UppASD 6.0.2", "known_error": "Our tests had too few crystals with such spins to give its error, but a weak ferromagnet's temperature can be over ten times too high."}, "notes": ["These values belong to the calculated collinear order, which may well not be the real one, and another order would have others.", "The spins are turned slightly, with all the electrons free to relax, and the energy is mapped on E = −Σ J e·e over pairs of unit vectors, so a positive J favours parallel spins.", "The response is on a k-mesh of 243 points, with 162 empty bands and a smearing of 0.1 eV.", "The response leaves out the U with which the crystal was relaxed.", "The Curie–Weiss temperature is much rougher than an ordering temperature, and can have the wrong sign where couplings compete.", "The remaining notes are on the crystal's structure and ground state.", "r²SCAN+U can choose the wrong magnetic order, or give one to a crystal that really has none."], "caution": "Some of these results are doubtful; see the notes after them.", "values": {"curie_temperature_K": null}, "structure": {"cell": {"a": 7.554, "c": 9.324}, "sites": [["Cs", "1a", 0, 0, 0], ["Cs", "2d", "1/3", "2/3", 0.304], ["Ag", "2d", "1/3", "2/3", 0.8499], ["Pu", "1b", 0, 0, 0.5], ["Cl", "3e", 0.5, 0, 0], ["Cl", "6i", 0.1668, 0.8332, 0.662]], "relaxed_in": "r²SCAN+U (U = 1 eV on Pu)", "starting_structure": "a calculated one from the Alexandria database"}, "ground_state": {"method": "r²SCAN+U", "program": "dft", "energy_above_hull_meV_per_atom": 9, "magnetic_order": "ferromagnetic", "kind_of_order_is_decided_in_this_method": false}, "notes_on_the_results": {"notes": ["Because of the f moments of Pu, none of the figures below is given as a value.", "An oxide or a halide without a gap is often a false metal, whose couplings can be far from the real crystal's.", "In this calculation it is a metal. Its spins are Pu 4.06 μB, with what they induce around them. Spin–orbit coupling is left out, and the functional describes the f moments of Pu badly, so what follows may be far from the truth.", "The chief couplings in meV, each with the first atom's number of such neighbours: Pu–Pu −0.08 (4 at 7.55 Å), +0.05 (2 at 7.55 Å), −0.19 (2 at 9.32 Å), +0.07 (4 at 12.00 Å), 0.00 (8 at 12.00 Å).", "All of one atom's couplings add up to: Pu −0.43 meV. The model fades them out between 7 and 14 Å, and each sum is of the faded ones, though the chief couplings are given whole. Pairs that the crystal's symmetry relates have different couplings in this order, which no Heisenberg model on a rigid lattice would give. One cause may be that the order strains the cell, so that the pairs' lengths differ from those listed by up to 0.06 Å. The couplings are therefore averaged, and then add up to: Pu −0.43 meV.", "Cooled in UppASD, the model ends in a spiral with a period of about 9.7 Å, 0.42 meV per spin below this order. In that state the Pu–Pu pairs at 7.55 Å that are parallel in this order have a mean cosine of −0.50, and the Pu–Pu pairs at 9.32 Å that are parallel in this order have a mean cosine of −1.00. That is for the averaged couplings. With those that were calculated, a small turn lowers this order's energy markedly, so a canted state or another order may lie lower.", "In a classical Monte Carlo (UppASD) the cooled state orders at 0.83 K, against 1.6 K in mean field. That state isn't the collinear order that was calculated. Couplings from small turns may not hold so far from the calculated order, so they suggest only that turning some spins would lower it. The order's stiffness depends on distant couplings, which fade out of the model between 7 and 14 Å, so the Monte Carlo's figure is rough. The Curie–Weiss temperature is −1.7 K.", "The remaining notes are on the crystal's structure and ground state.", "The ground state's moments on plutonium are the spins alone, without the orbital moments that spin–orbit coupling brings. The real moments on plutonium, and their order, may be quite different, or they may vanish.", "The magnetic order is undecided, since the lowest states are too close to rank with confidence.", "An order of the f orbitals strains the crystal by up to 0.7% and shifts atoms by up to 0.02 Å, which is averaged out in the structure that is given.", "The ground state's Fermi level lies about 0.2 eV below a gap of about 0.7 eV, with 1 hole between them for every 15 atoms.", "The crystal comes out as a metal with its U, which suits insulators: a U favours moments, and an order of charges or orbitals that would open a gap can be missed."]}, "run_times": {"this_property": ["r²SCAN single point (15 atoms, 36 k-points, spin-polarised, light settings): 85 s on 4 vCPUs (Intel Xeon).", "r²SCAN single point with exchange couplings (15 atoms, 243 k-points, spin-polarised): 15 min on 32 vCPUs (Intel Xeon).", "UppASD, classical Heisenberg Monte Carlo temperature scan with the model's ground state (1 spin and 13 couplings per cell, supercells of some thousands of spins): 25 s on 16 vCPUs (AMD EPYC).", "Together these used 8.3 vCPU-hours."]}}